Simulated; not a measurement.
{"formula": "La2O3", "space_group": "P-3m1", "property": "point defect", "of": {"defect": "Mo on La's site"}, "method": {"name": "DD-RSH-CAM supercell at one k-point, with the atoms relaxed from where r²SCAN left them after a search in PBEsol, and corrected for its size, with r²SCAN's changes of energy in a larger supercell of 120 atoms", "program": "VASP 6.6.1, with our DFT code for the band gap and the permittivities, and pydefect 0.10.1 for the correction", "known_error": "Only four levels of V to Ni in semiconductors were checked, which were 0.5 eV from measured ones on average and up to 1.2; those tests had no larger supercell, no relaxation in the hybrid and no 4d or 5d guest. This method failed a later check on impurities of many sorts, though it would have passed without the cases in Ge. It missed 6 of 24 measured levels, and we allowed at most a fifth. With each missed one put at a band edge, it was off by 19% of the gap on average, and a guess of mid-gap by 28%. That leaves out 82 more, which it hadn't settled or hadn't been run for. Of the 17 in hosts other than Ge it missed 3, and was off by 14%, against that guess's 25%."}, "notes": ["Charges from +4 to −3 were calculated, in a supercell of 60 atoms whose images lie 10.0 Å apart. There, at one mean-value k-point, away from Γ, VASP relaxed 40 defect structures with PBEsol, and then, with r²SCAN, the best at each charge that the defect held. A relaxation stops, often at its first step in the second functional, once it is predicted to gain under 4 meV more in the first or 8 meV in the second, and that gain is counted. One that runs out of steps may have up to 50 meV left. The size correction (after Kumagai and Oba) uses a static permittivity of 26 to 27 by axis.", "Each charge's spin was chosen at a k-point that splits degenerate levels, and in PBEsol unless another came close there, so a higher one may be the true one. Only the nearest neighbours are listed, so longer bonds may be left out.", "The remaining notes are on the crystal's structure and ground state.", "The gap in r²SCAN is typically 20 to 30% too narrow, by our tests."], "caution": "Some of these results are doubtful; see the notes after them.", "structure": {"cell": {"a": 3.935, "c": 6.126}, "sites": [["La", "2d", "1/3", "2/3", 0.2461], ["O", "1a", 0, 0, 0], ["O", "2d", "1/3", "2/3", 0.6461]], "relaxed_in": "r²SCAN", "starting_structure": "a calculated one from the Materials Project"}, "values": {"host_band_gap_eV": 6.29, "stable_charges": [4, 3, 2, 1, -1, -2, -3], "transition_levels": [{"charges": "+4/+3", "above_valence_band_eV": 1.59, "below_conduction_band_eV": 4.7}, {"charges": "+3/+2", "above_valence_band_eV": 2.78, "below_conduction_band_eV": 3.52}, {"charges": "+2/+1", "above_valence_band_eV": 3.73, "below_conduction_band_eV": 2.56}, {"charges": "+1/-1", "above_valence_band_eV": 4.52, "below_conduction_band_eV": 1.77}, {"charges": "-1/-2", "above_valence_band_eV": 4.62, "below_conduction_band_eV": 1.67}, {"charges": "-2/-3", "above_valence_band_eV": 6.26, "below_conduction_band_eV": 0.04}], "capture_of_a_carrier": {"charge_before": 3, "captures": "electron", "zero_phonon_line_eV": 3.52, "relaxation_energy_eV": 1.28, "mean_phonon_energy_meV": 83, "huang_rhys_factor": 15.4, "classical_barrier_to_nonradiative_capture_eV": 0.98, "emission_peak_if_radiative_eV": 2.24, "emission_width_at_300_K_eV": 0.8}}, "ground_state": {"method": "r²SCAN", "program": "our DFT code", "energy_above_hull_meV_per_atom": 0, "magnetic_order": "none"}, "notes_on_the_results": {"notes": ["VASP then relaxed the perfect cell and eight of the defect's structures in DD-RSH-CAM, on the same lattice. The perfect cell's atoms moved by up to 0.01 Å, which gained 0.04 eV, and the defect's structures were given the same moves beforehand. The valence-band top is the perfect cell's highest level, moved by r²SCAN's step from its k-point to the true top. The gap of 6.29 eV is DD-RSH-CAM's by our DFT code on r²SCAN's structure, less the 0.03 eV by which relaxing narrowed it at the cell's k-point. DD-RSH-CAM's share of exact exchange falls from 100% at short range to 22% at long range, which is the inverse of the crystal's electronic permittivity, and is half way between at 0.3 Å.", "With r²SCAN, VASP also relaxed the states that are stable or nearly so in a larger supercell, of 120 atoms whose images lie 13.6 Å apart, and corrected them likewise. That changed their energies by −0.21 eV at +4, −0.19 eV at +3, −0.18 eV at +2, −0.08 eV at +1, +0.04 eV at 0, +0.05 eV at −1, +0.09 eV at −2 and +0.11 eV at −3. DD-RSH-CAM wasn't run in that cell, and its energies at those charges are given the same changes.", "As the Fermi level rises through the gap, the defect's charge goes from +4 to +3, then +2, then +1, then −1, then −2, then −3. (+4/+3) lies 1.59 eV above the valence-band top and 4.70 eV below the conduction-band bottom. (+3/+2) lies 2.78 eV above the valence-band top and 3.52 eV below the conduction-band bottom. (+2/+1) lies 3.73 eV above the valence-band top and 2.56 eV below the conduction-band bottom. (+1/−1) lies 4.52 eV above the valence-band top and 1.77 eV below the conduction-band bottom. It takes more than one electron at once (negative U), and there the charge 0 lies 0.18 eV higher. (−1/−2) lies 4.62 eV above the valence-band top and 1.67 eV below the conduction-band bottom. (−2/−3) lies 6.26 eV above the valence-band top and 0.04 eV below the conduction-band bottom.", "Counting from the valence-band top, the study from r²SCAN's energies, in HSE06's gap of 5.3 eV, has (+3/+2) at 2.55 eV; (+2/+1) at 3.16 eV; (+1/−1) at 3.88 eV; (−1/−2) at 3.99 eV; (−2/−3) at 5.16 eV. That puts (+3/+2) 2.74 eV, (+2/+1) 2.13 eV, (+1/−1) 1.41 eV, (−1/−2) 1.30 eV and (−2/−3) 0.13 eV below HSE06's conduction-band bottom.", "At a charge of +3, it has 5 O at 1.75 to 1.97 Å, where La had 7 O at 2.36 to 2.73 Å (of which 2 O are now 3.46 to 3.48 Å away), and lies 0.4 Å off the site, and 2 O atoms have moved 1.0 to 1.1 Å towards the defect's site. At a charge of +2, with one unpaired electron and 86% of the atoms' spin on one Mo, it has 5 O at 1.76 to 1.99 Å, where La had 7 O at 2.36 to 2.73 Å (of which 2 O are now 3.45 Å away), and lies 0.4 Å off the site, and one O atom has moved 1.1 Å towards the defect's site. At a charge of +4, with one unpaired electron and 86% of the atoms' spin on one O, it has 5 O at 1.75 to 1.94 Å, where La had 7 O at 2.36 to 2.73 Å (of which 2 O are now 3.33 to 3.52 Å away), and lies 0.5 Å off the site, and one O atom has moved 1.3 Å towards the defect's site. At a charge of +1, with two unpaired electrons and 93% of the atoms' spin on one Mo, it has 5 O at 1.94 to 2.11 Å, where La had 7 O at 2.36 to 2.73 Å (of which 2 O are now 3.40 Å away), and lies 0.4 Å off the site. At a charge of −1, with two unpaired electrons and 92% of the atoms' spin on one Mo, it has 4 O at 1.98 to 2.09 Å, where La had 7 O at 2.36 to 2.73 Å (of which 3 O are now 3.53 to 3.80 Å away), and lies 1.0 Å off the site.", "The defect's own relaxation in DD-RSH-CAM gained 0.51 eV at +4, 0.13 eV at +3, 0.10 eV at +2, 0.06 eV at +1, 0.04 eV at 0, 0.04 eV at −1, 0.04 eV at −2 and 0.05 eV at −3.", "At a charge of +3 the defect can capture an electron from the conduction-band bottom, which frees 3.52 eV. The atoms then move, by 3.0 amu^½ Å in mass-weighted distance, and give 1.28 eV to phonons, so the emission peaks at 2.24 eV. Of that relaxation, 0.43 eV is the correction for the cell's size, mostly for the ions' polarisation beyond it. The motion and its forces are only those within the cell. By the forces that set off that motion, the phonons' mean energy is 83 meV, and so the Huang–Rhys factor is 15. That makes the band 0.77 eV wide at half its height in the cold, and 0.80 eV at 300 K. The two states' parabolas cross 0.98 eV up, which is the classical barrier to capture without light. Any error in DD-RSH-CAM's gap passes into these energies. Stiff modes rule the phonons' mean energy, so the Huang–Rhys factor is a lower bound. This isn't the light of a transition within Mo's own d or f shells, which wasn't calculated. This hybrid's light wasn't checked against measurement.", "Where Mo has a partly filled d or f shell, its levels are less sure, since its starting structures and spins come from semilocal functionals, and a hybrid too can misplace such a shell. Much of the conduction-band bottom lies on La, whose 4f levels r²SCAN misplaces, so the defect's levels are less sure than usual. That near the conduction-band bottom, and at so high a charge, (−2/−3) may not lie in the gap at all, given the error of the correction for the cell's size.", "In the study in r²SCAN, the last hole at a charge of +4 is bound hardly more deeply, if at all, than one that traps itself in the perfect crystal, which gains 0.50 eV with its self-interaction avoided. So it may belong or pass to the host, and that charge may not be stable. In our tests on nine oxides of Zn, Cd or main-group metals, DD-RSH-CAM's gap was always wider than the measured one, by 0.7 eV on average. So this gap may be too wide, and levels may lie nearer one edge or both than is given.", "The functionals r²SCAN, HSE06 and DD-RSH-CAM agree that this defect can turn positive (a donor level) or negative (an acceptor level), but not on its charges: in r²SCAN it is stable at a charge of +3, +2, +1, −1, −2 and −3; in HSE06 at +4, +3, +2, +1, −1 and −2; in DD-RSH-CAM at +4, +3, +2, +1, −1, −2 and −3. A level counts here however deep it is, and needn't dope the crystal. Of the levels that can be compared, (+4/+3) differs most: HSE06 and DD-RSH-CAM put it 10% and 25% of the way up their gaps, and differ by 15% of the gap. These results aren't independent: each hybrid starts from r²SCAN's structures and spins and tries no other charge, and r²SCAN takes HSE06's band edges.", "Across a series of dopants on La's site in this crystal, r²SCAN and HSE06 mostly agree on the trend of the levels that both give as values. Among 10 dopants, 46 pairs of those levels have the same charges and lie at least 5% of the gap apart in some functional, and both put 45 of these pairs in the same order. That leaves out any level that one of them doesn't settle, on which they may agree less. On whether a dopant can turn positive, negative, both or neither anywhere in the gap, they agree for 9 of the 9 whose stable charges both give. DD-RSH-CAM has too few of those levels to be compared."]}, "run_times": {"this_property": ["Our DFT code, r²SCAN DFPT permittivity and Born charges with their ground state (5 atoms, 144 k-points, further k-points of its own for the field's response): 5 s on 16 vCPUs (Intel Xeon).", "Our DFT code, RPA@r²SCAN dielectric matrix at one q-point with its ground state (5 atoms, 9 k-points, 738 empty bands, 150 eV screening cutoff): 7 s on 4 vCPUs (AMD EPYC).", "Our DFT code, DD-RSH-CAM single point (5 atoms, 75 k-points): 6 s on 16 vCPUs (AMD EPYC).", "Our DFT code, DD-RSH-CAM's screened stand-in single point with band energies (5 atoms, 75 k-points, bands at 7 k-points): 91 s on 16 vCPUs (AMD EPYC).", "Our DFT code, r²SCAN single point (5 atoms, 144 k-points): 5 s on 4 vCPUs (AMD EPYC).", "Our DFT code, HSE06 single point with band energies (5 atoms, 75 k-points, bands at 7 k-points): 27 s on 16 vCPUs (AMD EPYC).", "Our DFT code, r²SCAN single point with band energies (5 atoms, 288 k-points, bands at 4 k-points): 5 s on 4 vCPUs (AMD EPYC).", "Our DFT code, r²SCAN DFPT Γ-point phonons, permittivity and Born charges with their ground state (5 atoms, 144 k-points, further k-points of its own for the field's response): 17 s on 4 vCPUs (AMD EPYC).", "pydefect, finite-size charge corrections, 60 runs: 1 to 4 s each on 4 vCPUs, summing to 2.6 min.", "Its runs, timed or not, include those on the perfect crystal, and the semilocal search for the defect's structures."]}}